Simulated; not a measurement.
{"property": "migration barrier of a dopant or an impurity", "host": "Cu", "host_structure": "fcc", "guest": "Re", "defect": "Re on a site of Cu, paired with a vacancy of Cu", "definition": "The highest point of the lowest path that was found on which the guest can travel without end in at least one direction, counted from the defect's lowest form (a form is a relaxed local minimum). As for diffusion in equilibrium, the path needn't pass through that form, though a guest that starts there has to get out of it first. Only paths on which the vacancy stays within 3.6 Å of the guest's site count, so the path has any way that the vacancy needs round the guest as well as their exchange. It leaves out the energy to form the vacancy.", "method": "Plane-wave PAW DFT in our DFT code, on the host's r²SCAN lattice, with the supercell fixed and all atoms free. Forms were relaxed from many starts and joined by climbing-image elastic bands, in r²SCAN at 420 eV, in 108 sites with 2×2×2 k-points. In all it took 8 relaxations and 7 bands in r²SCAN. r²SCAN's barrier is from single points on the deciding structures, at 520 eV with 4×4×4 k-points. The moments were free, from one start in which none was reversed. There is no zero-point, thermal, spin–orbit or added dispersion term.", "known_errors": "r²SCAN missed 10 measured activation energies of solutes in Cu and Al by 0.23 eV on average (at worst 0.56 too low). No other host was checked. The search can miss a lower form or path. A second one, with other random starts and twice the effort, moved 3 of 97 barriers by over 0.1 eV. VASP, on the same structures, came within 0.02 eV of 18 r²SCAN barriers of closed-shell defects in hosts with a gap, on average, and 0.11 at worst.", "doubts": ["Some of these results are doubtful; see the notes after them."], "migration_barrier_eV": {"r2SCAN": 1.4}, "r2SCAN_barrier_is_for_travel": "in all three dimensions", "highest_hop_in_which_the_guest_moves": {"top_over_the_lowest_form_eV": {"r2SCAN": 1.4}, "top_over_its_own_lower_end_in_r2SCAN_as_relaxed_eV": 1.2}, "diffusion_by_thermal_vacancies": {"about": "The activation energy is the formation energy, less the binding (positive if they attract), plus the migration barrier, all in r²SCAN.", "r2SCAN_vacancy_formation_eV": 1.18, "r2SCAN_binding_of_the_lowest_pair_eV": 0.05, "r2SCAN_activation_energy_eV": 2.52}, "directions": {"about": "These are r²SCAN's as relaxed, and those by extent count from form A. Directions and planes are in the conventional cell, and stand for their equivalents, which together may span more dimensions than one path does. All but the lowest had a lighter search, and so are upper bounds.", "r2SCAN_barriers_by_extent_of_travel_eV": {"in all three dimensions": 1.35}}, "path": {"about": "Structures and energies here are r²SCAN's as relaxed, before the final single points, and energies count from form A. A letter stands for all of a form's copies by symmetry, and a hop may be taken either way. Up to five of the lowest forms are listed, with those on the path. Other atoms than those named may lie well off their sites.", "forms": {"A": {"r2SCAN_energy_eV": 0.0, "is": "Re on a site of Cu, with a site of Cu empty 3.6 Å from its own. Nearest to the guest are 12 Cu at 2.55 to 2.56 Å."}, "B": {"r2SCAN_energy_eV": 0.15, "is": "Re on a site of Cu, with a site of Cu empty 2.5 Å from its own. Nearest to the guest are 11 Cu at 2.52 to 2.59 Å."}}, "hops": [{"hop": 1, "between": ["B", "A"], "largest_moves": "Cu by 2.5 Å", "r2SCAN_energies_along_it_eV": [0.15, 0.31, 0.63, 0.8, 0.59, 0.19, 0.0]}, {"hop": 2, "between": ["B", "B"], "largest_moves": "Re by 2.4 Å", "r2SCAN_energies_along_it_eV": [0.15, 0.35, 0.95, 1.35, 0.98, 0.32, 0.15], "is_the_highest": true, "its_moments_or_occupations_change_on_the_way": true}], "a_sequence_of_hops_that_repeats": [1, 2, 1], "at_the_highest_saddle": "Nearest to the guest are 4 Cu at 2.42 Å and 4 Cu at 2.72 Å."}, "r2SCAN_as_relaxed_by_sites_in_the_supercell_eV": {"108": 1.35}, "structures": {"about": "The cells are the host's r²SCAN ones. The atoms are those within 4.5 Å of the guest, in Å from it, as r²SCAN relaxed them. The saddle needn't lie beside the lowest form.", "space_group": "Fm-3m (225)", "conventional_cell_ang": [[3.577, 0.0, 0.0], [0.0, 3.577, 0.0], [0.0, 0.0, 3.577]], "supercell_ang": [[0.0, 0.0, 10.73], [10.73, 0.0, 0.0], [0.0, 10.73, 0.0]], "lowest_form": ["Re 0.00 0.00 0.00", "Cu -1.83 -1.78 0.00", "Cu -1.82 1.79 0.00", "Cu -1.82 0.00 1.79", "Cu -1.83 0.00 -1.79", "Cu 0.00 -1.81 -1.81", "Cu 0.00 1.81 1.81", "Cu 0.00 1.81 -1.81", "Cu 0.00 -1.81 1.81", "Cu 1.81 -1.81 0.00", "Cu 1.81 0.00 -1.81", "Cu 1.81 1.81 0.00", "Cu 1.81 0.00 1.81", "Cu 0.00 -3.59 0.00", "Cu 0.00 0.00 -3.59", "Cu 0.00 3.59 0.00", "Cu 0.00 0.00 3.59", "Cu 3.60 0.00 0.00", "Cu -3.58 -1.78 1.78", "Cu -3.58 -1.78 -1.78", "Cu -3.58 1.78 1.78", "Cu -3.58 1.78 -1.78", "Cu -1.80 -3.58 -1.79", "Cu -1.80 -3.58 1.79", "Cu -1.80 -1.79 -3.58", "Cu -1.80 3.58 1.79", "Cu -1.80 -1.79 3.58", "Cu -1.80 1.79 -3.58", "Cu -1.80 1.79 3.58", "Cu -1.80 3.58 -1.79", "Cu 1.80 -3.58 1.79", "Cu 1.80 -3.58 -1.79", "Cu 1.80 -1.79 -3.58", "Cu 1.80 3.58 -1.79", "Cu 1.80 1.80 -3.58", "Cu 1.80 -1.79 3.58", "Cu 1.80 3.58 1.79", "Cu 1.80 1.80 3.58", "Cu 3.60 -1.79 -1.79", "Cu 3.60 -1.79 1.79", "Cu 3.60 1.79 1.79", "Cu 3.60 1.79 -1.79"], "highest_saddle": ["Re 0.00 0.00 0.00", "Cu -0.95 0.95 2.01", "Cu -0.94 0.94 -2.01", "Cu 0.95 -0.95 -2.01", "Cu 0.95 -0.95 2.01", "Cu -2.58 0.85 0.00", "Cu -0.85 2.58 0.00", "Cu 0.85 -2.58 0.00", "Cu 2.58 -0.85 0.00", "Cu 0.87 2.62 1.77", "Cu -2.62 -0.87 1.77", "Cu 2.62 0.87 1.77", "Cu 0.87 2.62 -1.78", "Cu -0.87 -2.62 1.77", "Cu -2.62 -0.87 -1.78", "Cu 2.62 0.87 -1.78", "Cu -0.87 -2.62 -1.78", "Cu 2.64 2.64 0.00", "Cu -2.64 -2.64 0.00", "Cu 0.91 0.91 3.65", "Cu -0.91 -0.91 3.65", "Cu 0.91 0.91 -3.66", "Cu -0.91 -0.91 -3.66", "Cu -2.69 2.69 1.79", "Cu -2.69 2.69 -1.79", "Cu 2.69 -2.69 1.79", "Cu 2.69 -2.69 -1.79"]}, "notes_on_the_results": {"doubts": ["The lowest form has the vacancy as far from the guest as the definition allows, so they may repel, and be kept together only by the definition. r²SCAN's barrier counts from a separation of 3.6 Å, and leaves out any work to bring the vacancy there."]}, "warnings_in_any_run_including_those_set_aside": {"cutoff_below_recommended": "The cutoff of 420 eV is below the recommended 500 eV.", "lost_moment": "An atom or the cell lost its initial magnetic moment.", "neb_electronic_states": "The barrier may be based on energies from two different electronic states."}, "run_times": ["a stretch of the search, which is many r²SCAN relaxations and elastic bands, in our DFT code, 2 runs (107 atoms): 2,316 to 6,720 s each on 32 vCPUs (AMD EPYC).", "r²SCAN single point, at the higher cutoff and on the finer mesh, in our DFT code, 3 runs (107 atoms): 778 to 1,254 s each on 16 vCPUs (AMD EPYC).", "r²SCAN single point, at the higher cutoff and on the finer mesh, in our DFT code, 3 runs (107 atoms): 445 to 1,226 s each on 32 vCPUs (AMD EPYC).", "r²SCAN relaxation and single point of a cell without the pair, in our DFT code, 3 runs (107 to 108 atoms): 389 to 1,353 s each on 16 vCPUs (AMD EPYC).", "r²SCAN relaxation and single point of a cell without the pair, in our DFT code (108 atoms): 988 s on 32 vCPUs (AMD EPYC)."]}